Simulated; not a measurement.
{"formula": "Li3CoO3", "space_group": "P-1", "property": "Bader charges", "method": {"name": "r²SCAN+U (U = 2.3 eV on Co), with Bader's analysis of the density", "program": "our DFT code", "known_error": "In our tests on over 100 crystals, our DFT code's and VASP's mean charges of an element differed by 0.01 e in the median, and by about 0.3 e at most, in perchlorates, where our DFT code's match a calculation with all the electrons."}, "notes": ["Sites are numbered by element in the order of the structure's list, and are given only where an element's atoms differ by 0.05 e or more.", "A Bader charge is not an oxidation state: in a salt it's usually smaller, and in an alloy it also counts how the atoms share the space.", "Our own script averages the atoms' charges, and gives any maximum of the density on a bond between two like atoms of a non-metal or metalloid to those atoms.", "The remaining notes are on the crystal's structure and ground state.", "In our tests on oxides, the gap in r²SCAN with a U missed measured ones by 0.5 eV on average, and was about as often too wide as too narrow.", "r²SCAN+U can choose the wrong magnetic order, or give one to a crystal that really has none."], "values": {"mean_charges_e": {"Li": 0.89, "Co": 1.54, "O": -1.4}, "charges_of_unlike_sites_e": {"O1": -1.33, "O2": -1.46, "O3": -1.42}, "mean_basin_volumes_Å3": {"Li": 3.0, "Co": 10.0, "O": 16.2}}, "structure": {"cell": {"a": 5.151, "b": 5.267, "c": 5.635, "alpha": 62.54, "beta": 89.42, "gamma": 88.14}, "sites": [["Li", "2i", 0.0491, 0.2563, 0.5003], ["Li", "2i", 0.3776, 0.0048, 0.2939], ["Li", "2i", 0.3994, 0.5213, 0.6905], ["Co", "2i", 0.161, 0.7062, 0.0001], ["O", "2i", 0.2092, 0.3275, 0.0131], ["O", "2i", 0.252, 0.6299, 0.3378], ["O", "2i", 0.2643, 0.9195, 0.6613]], "relaxed_in": "r²SCAN+U (U = 2.3 eV on Co)", "starting_structure": "a calculated one from the Alexandria database"}, "ground_state": {"method": "r²SCAN+U", "program": "our DFT code", "energy_above_hull_meV_per_atom": 79, "magnetic_order": "antiferromagnetic"}, "notes_on_the_results": {"notes": ["The remaining notes are on the crystal's structure and ground state.", "Another structure of this formula, one from the Materials Project in space group P4_2/mnm, lies 20 meV per atom below the crystal."]}, "run_times": {"this_property": ["Our DFT code, r²SCAN+U single point with Bader charges (28 atoms, 168 k-points, spin-polarised): 47 s on 16 vCPUs (Intel Xeon)."]}}